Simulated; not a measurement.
{"material": "amorphous Hf₀.₉La₀.₁O₁.₆₇N₀.₁₉ on GaN", "family": "amorphous insulators on GaN and silicon carbide", "design": {"channel": "GaN", "host": "Hf", "guest": "La", "share": 0.1, "nitrogen": 0.1}, "what": "one periodic stack of amorphous Hf₀.₉La₀.₁O₁.₆₇N₀.₁₉ and GaN(0001), with two interfaces", "formula": "Ga120Hf33La4H18N128O69", "method": "Quenched from the melt with the learned potential PET-MAD, and partly relaxed in r²SCAN with the channel's inner planes held. The barriers use this stack's line-up, HSE06 edges for the channel, and dielectric-dependent PBE0 edges for the vibrating glass. The channel is two mirrored halves, whose backs are capped with hydrogen and face each other across a gap.", "check_against_measurements": {"summary": "Barriers for holes were compared with 18 photoemission values from three groups, mostly of simple oxides on GaN. A change of insulator within one group's values was 0.63 eV off, against 1.03 eV for predicting no change, but among the metal oxides alone it was hardly better than predicting no change. Barriers for electrons failed the same check (1.6 eV off, no better than no change), and oxynitrides, the interface's own dipole and the other properties are unchecked.", "properties": {"barrier for holes": {"bar": "missed, with an error in a change of 0.63 eV, where 0.5 was allowed and predicting no change gives 1.03", "least_change_taken_as_resolved": "0.65 eV"}}, "failed": {"barrier for electrons": "an error in a change of 1.63 eV, against a bar of 0.50 and 1.60 for predicting no change"}}, "known_limit": "Against 12 measured cases on GaN and SiC, ten of this method's conduction edges were within about 0.8 eV, as often high as low. MgO's was about 3 eV too low, and that of an oxide of Al and Ti 1.5 eV too high. So a change in the barrier for electrons between insulators was no better than predicting none.", "caveats": ["By our own rule, a cell is partly crystallised if its cations' strongest Bragg peak is over half a perfect crystal's. Glassy ones have 0.15 to 0.4 of it, and some lie between.", "The hybrid's gaps of these glasses can miss those of real films by about 2 eV either way. Silica's is 9.9 eV against a measured 8.9 (Afanas'ev and Stesmans, 2000), and MgO's barriers on GaN are 2.3 eV for holes and 0.1 for electrons, against a measured 1.2 and 2.8 (Supardan and colleagues, 2019)."], "against_photoemission": "This very pair wasn't compared. In the check's HfO₂ on GaN, the barrier for holes is 0.31 eV above the median of 2 series of measurements (whose values span 1.3 eV). Nitrogen moves the valence edge, and this design may miss by another amount.", "quench_ps": 13.8, "partly_crystallised": false, "strongest_bragg_peak_of_the_cations": 0.48, "barriers_ev": {"electrons": 1.43, "holes": 0.518}, "r2scan_gap_at_one_k_point_ev": 2.418, "largest_force_left_ev_angstrom": 0.063, "structure_from_learned_potential": {"lattice_angstrom": [[9.567, 5.524, 0.0], [-9.567, 5.524, 0.0], [0.0, 0.0, 44.818]], "sites_fractional": [["Ga", 0.9936, 0.4975, 0.625], ["Ga", 0.1594, 0.8275, 0.6261], ["Ga", 0.9967, 0.9962, 0.6236], ["Ga", 0.16, 0.3272, 0.6257], ["Ga", 0.3225, 0.6607, 0.6233], ["Ga", 0.3266, 0.158, 0.6276], ["Ga", 0.4957, 0.4995, 0.6262], ["Ga", 0.6666, 0.8334, 0.6256], ["Ga", 0.4959, 0.9979, 0.6242], ["Ga", 0.6598, 0.3317, 0.6271], ["Ga", 0.8309, 0.6635, 0.629], ["Ga", 0.8282, 0.1652, 0.6265], ["N", 0.1584, 0.6633, 0.6105], ["N", 0.3269, 0.9942, 0.6116], ["N", 0.1646, 0.1635, 0.6115], ["N", 0.327, 0.4936, 0.6115], ["N", 0.4973, 0.8296, 0.6118], ["N", 0.4904, 0.3287, 0.6128], ["N", 0.6656, 0.6656, 0.6123], ["N", 0.8299, 0.0003, 0.6117], ["N", 0.6633, 0.1668, 0.6119], ["N", 0.8267, 0.4975, 0.6121], ["N", 0.9947, 0.8279, 0.6115], ["N", 0.9949, 0.3305, 0.6118], ["Ga", 0.1651, 0.6666, 0.5674], ["Ga", 0.3321, 0.9995, 0.5681], ["Ga", 0.1674, 0.1668, 0.568], ["Ga", 0.3329, 0.4987, 0.5679], ["Ga", 0.5002, 0.8329, 0.5679], ["Ga", 0.4985, 0.3325, 0.5688], ["Ga", 0.6674, 0.6665, 0.5686], ["Ga", 0.8328, 0.0004, 0.5679], ["Ga", 0.6669, 0.1675, 0.5682], ["Ga", 0.832, 0.4999, 0.5685], ["Ga", 0.9991, 0.8317, 0.5682], ["Ga", 0.9995, 0.3331, 0.5681], ["N", 0.0, 0.5, 0.5538], ["N", 0.1667, 0.8333, 0.5538], ["N", 0.0, 0.0, 0.5538], ["N", 0.1667, 0.3333, 0.5538], ["N", 0.3333, 0.6667, 0.5538], ["N", 0.3333, 0.1667, 0.5538], ["N", 0.5, 0.5, 0.5538], ["N", 0.6667, 0.8333, 0.5538], ["N", 0.5, 0.0, 0.5538], ["N", 0.6667, 0.3333, 0.5538], ["N", 0.8333, 0.6667, 0.5538], ["N", 0.8333, 0.1667, 0.5538], ["Ga", 0.0, 0.5, 0.5101], ["Ga", 0.1667, 0.8333, 0.5101], ["Ga", 0.0, 0.0, 0.5101], ["Ga", 0.1667, 0.3333, 0.5101], ["Ga", 0.3333, 0.6667, 0.5101], ["Ga", 0.3333, 0.1667, 0.5101], ["Ga", 0.5, 0.5, 0.5101], ["Ga", 0.6667, 0.8333, 0.5101], ["Ga", 0.5, 0.0, 0.5101], ["Ga", 0.6667, 0.3333, 0.5101], ["Ga", 0.8333, 0.6667, 0.5101], ["Ga", 0.8333, 0.1667, 0.5101], ["N", 0.1667, 0.6667, 0.4959], ["N", 0.3333, 1.0, 0.4959], ["N", 0.1667, 0.1667, 0.4959], ["N", 0.3333, 0.5, 0.4959], ["N", 0.5, 0.8333, 0.4959], ["N", 0.5, 0.3333, 0.4959], ["N", 0.6667, 0.6667, 0.4959], ["N", 0.8333, 1.0, 0.4959], ["N", 0.6667, 0.1667, 0.4959], ["N", 0.8333, 0.5, 0.4959], ["N", 0.0, 0.8333, 0.4959], ["N", 1.0, 0.3333, 0.4959], ["Ga", 0.1667, 0.6667, 0.4522], ["Ga", 0.3333, 1.0, 0.4522], ["Ga", 0.1667, 0.1667, 0.4522], ["Ga", 0.3333, 0.5, 0.4522], ["Ga", 0.5, 0.8333, 0.4522], ["Ga", 0.5, 0.3333, 0.4522], ["Ga", 0.6667, 0.6667, 0.4522], ["Ga", 0.8333, 1.0, 0.4522], ["Ga", 0.6667, 0.1667, 0.4522], ["Ga", 0.8333, 0.5, 0.4522], ["Ga", 0.0, 0.8333, 0.4522], ["Ga", 1.0, 0.3333, 0.4522], ["N", 0.0, 0.5, 0.4379], ["N", 0.1667, 0.8333, 0.4379], ["N", 0.0, 0.0, 0.4379], ["N", 0.1667, 0.3333, 0.4379], ["N", 0.3333, 0.6667, 0.4379], ["N", 0.3333, 0.1667, 0.4379], ["N", 0.5, 0.5, 0.4379], ["N", 0.6667, 0.8333, 0.4379], ["N", 0.5, 0.0, 0.4379], ["N", 0.6667, 0.3333, 0.4379], ["N", 0.8333, 0.6667, 0.4379], ["N", 0.8333, 0.1667, 0.4379], ["Ga", 0.0, 0.5, 0.3942], ["Ga", 0.1667, 0.8333, 0.3942], ["Ga", 0.0, 0.0, 0.3942], ["Ga", 0.1667, 0.3333, 0.3942], ["Ga", 0.3333, 0.6667, 0.3942], ["Ga", 0.3333, 0.1667, 0.3942], ["Ga", 0.5, 0.5, 0.3942], ["Ga", 0.6667, 0.8333, 0.3942], ["Ga", 0.5, 0.0, 0.3942], ["Ga", 0.6667, 0.3333, 0.3942], ["Ga", 0.8333, 0.6667, 0.3942], ["Ga", 0.8333, 0.1667, 0.3942], ["N", 0.1667, 0.6667, 0.38], ["N", 0.3333, 1.0, 0.38], ["N", 0.1667, 0.1667, 0.38], ["N", 0.3333, 0.5, 0.38], ["N", 0.5, 0.8333, 0.38], ["N", 0.5, 0.3333, 0.38], ["N", 0.6667, 0.6667, 0.38], ["N", 0.8333, 1.0, 0.38], ["N", 0.6667, 0.1667, 0.38], ["N", 0.8333, 0.5, 0.38], ["N", 0.0, 0.8333, 0.38], ["N", 1.0, 0.3333, 0.38], ["H", 0.3333, 1.0, 0.3572], ["H", 0.1667, 0.1667, 0.3572], ["H", 0.3333, 0.5, 0.3572], ["H", 0.5, 0.8333, 0.3572], ["H", 0.6667, 0.6667, 0.3572], ["H", 0.6667, 0.1667, 0.3572], ["H", 0.8333, 0.5, 0.3572], ["H", 0.0, 0.8333, 0.3572], ["H", 1.0, 0.3333, 0.3572], ["Ga", 0.0051, 0.5043, 0.0001], ["Ga", 0.1688, 0.8379, 0.9999], ["Ga", 0.9949, 0.9983, 0.002], ["Ga", 0.1666, 0.3343, 0.0006], ["Ga", 0.3378, 0.669, 0.9994], ["Ga", 0.3405, 0.1695, 0.0014], ["Ga", 0.5019, 0.5047, 0.9992], ["Ga", 0.6673, 0.8326, 0.0029], ["Ga", 0.5032, 0.0009, 0.9998], ["Ga", 0.6697, 0.3354, 0.001], ["Ga", 0.8378, 0.6682, 0.9992], ["Ga", 0.8336, 0.171, 0.0008], ["N", 0.1724, 0.6717, 0.0138], ["N", 0.3359, 0.0005, 0.0146], ["N", 0.1683, 0.166, 0.0134], ["N", 0.336, 0.5018, 0.0142], ["N", 0.5005, 0.834, 0.0145], ["N", 0.5037, 0.3397, 0.0143], ["N", 0.6708, 0.6665, 0.0143], ["N", 0.8314, 0.0026, 0.0156], ["N", 0.6668, 0.1691, 0.0149], ["N", 0.8373, 0.5017, 0.014], ["N", 1.0, 0.8337, 0.0147], ["N", 0.0006, 0.3363, 0.0147], ["Ga", 0.1679, 0.6675, 0.0576], ["Ga", 0.3336, 0.9995, 0.058], ["Ga", 0.1671, 0.1666, 0.0578], ["Ga", 0.3342, 0.5005, 0.0578], ["Ga", 0.4995, 0.8336, 0.0581], ["Ga", 0.5008, 0.3346, 0.058], ["Ga", 0.6673, 0.6659, 0.058], ["Ga", 0.8331, 0.0007, 0.0587], ["Ga", 0.6667, 0.167, 0.0581], ["Ga", 0.8343, 0.5005, 0.0578], ["Ga", 0.9998, 0.8327, 0.0581], ["Ga", 1.0, 0.3339, 0.0581], ["N", 0.0, 0.5, 0.0722], ["N", 0.1667, 0.8333, 0.0722], ["N", 0.0, 0.0, 0.0722], ["N", 0.1667, 0.3333, 0.0722], ["N", 0.3333, 0.6667, 0.0722], ["N", 0.3333, 0.1667, 0.0722], ["N", 0.5, 0.5, 0.0722], ["N", 0.6667, 0.8333, 0.0722], ["N", 0.5, 0.0, 0.0722], ["N", 0.6667, 0.3333, 0.0722], ["N", 0.8333, 0.6667, 0.0722], ["N", 0.8333, 0.1667, 0.0722], ["Ga", 0.0, 0.5, 0.1159], ["Ga", 0.1667, 0.8333, 0.1159], ["Ga", 0.0, 0.0, 0.1159], ["Ga", 0.1667, 0.3333, 0.1159], ["Ga", 0.3333, 0.6667, 0.1159], ["Ga", 0.3333, 0.1667, 0.1159], ["Ga", 0.5, 0.5, 0.1159], ["Ga", 0.6667, 0.8333, 0.1159], ["Ga", 0.5, 0.0, 0.1159], ["Ga", 0.6667, 0.3333, 0.1159], ["Ga", 0.8333, 0.6667, 0.1159], ["Ga", 0.8333, 0.1667, 0.1159], ["N", 0.1667, 0.6667, 0.1302], ["N", 0.3333, 1.0, 0.1302], ["N", 0.1667, 0.1667, 0.1302], ["N", 0.3333, 0.5, 0.1302], ["N", 0.5, 0.8333, 0.1302], ["N", 0.5, 0.3333, 0.1302], ["N", 0.6667, 0.6667, 0.1302], ["N", 0.8333, 1.0, 0.1302], ["N", 0.6667, 0.1667, 0.1302], ["N", 0.8333, 0.5, 0.1302], ["N", 0.0, 0.8333, 0.1302], ["N", 1.0, 0.3333, 0.1302], ["Ga", 0.1667, 0.6667, 0.1738], ["Ga", 0.3333, 1.0, 0.1738], ["Ga", 0.1667, 0.1667, 0.1738], ["Ga", 0.3333, 0.5, 0.1738], ["Ga", 0.5, 0.8333, 0.1738], ["Ga", 0.5, 0.3333, 0.1738], ["Ga", 0.6667, 0.6667, 0.1738], ["Ga", 0.8333, 1.0, 0.1738], ["Ga", 0.6667, 0.1667, 0.1738], ["Ga", 0.8333, 0.5, 0.1738], ["Ga", 0.0, 0.8333, 0.1738], ["Ga", 1.0, 0.3333, 0.1738], ["N", 0.0, 0.5, 0.1881], ["N", 0.1667, 0.8333, 0.1881], ["N", 0.0, 0.0, 0.1881], ["N", 0.1667, 0.3333, 0.1881], ["N", 0.3333, 0.6667, 0.1881], ["N", 0.3333, 0.1667, 0.1881], ["N", 0.5, 0.5, 0.1881], ["N", 0.6667, 0.8333, 0.1881], ["N", 0.5, 0.0, 0.1881], ["N", 0.6667, 0.3333, 0.1881], ["N", 0.8333, 0.6667, 0.1881], ["N", 0.8333, 0.1667, 0.1881], ["Ga", 0.0, 0.5, 0.2318], ["Ga", 0.1667, 0.8333, 0.2318], ["Ga", 0.0, 0.0, 0.2318], ["Ga", 0.1667, 0.3333, 0.2318], ["Ga", 0.3333, 0.6667, 0.2318], ["Ga", 0.3333, 0.1667, 0.2318], ["Ga", 0.5, 0.5, 0.2318], ["Ga", 0.6667, 0.8333, 0.2318], ["Ga", 0.5, 0.0, 0.2318], ["Ga", 0.6667, 0.3333, 0.2318], ["Ga", 0.8333, 0.6667, 0.2318], ["Ga", 0.8333, 0.1667, 0.2318], ["N", 0.1667, 0.6667, 0.2461], ["N", 0.3333, 1.0, 0.2461], ["N", 0.1667, 0.1667, 0.2461], ["N", 0.3333, 0.5, 0.2461], ["N", 0.5, 0.8333, 0.2461], ["N", 0.5, 0.3333, 0.2461], ["N", 0.6667, 0.6667, 0.2461], ["N", 0.8333, 1.0, 0.2461], ["N", 0.6667, 0.1667, 0.2461], ["N", 0.8333, 0.5, 0.2461], ["N", 0.0, 0.8333, 0.2461], ["N", 1.0, 0.3333, 0.2461], ["H", 0.3333, 1.0, 0.2688], ["H", 0.1667, 0.1667, 0.2688], ["H", 0.3333, 0.5, 0.2688], ["H", 0.5, 0.8333, 0.2688], ["H", 0.6667, 0.6667, 0.2688], ["H", 0.6667, 0.1667, 0.2688], ["H", 0.8333, 0.5, 0.2688], ["H", 0.0, 0.8333, 0.2688], ["H", 1.0, 0.3333, 0.2688], ["La", 0.1627, 0.0681, 0.9322], ["La", 0.5137, 0.678, 0.8205], ["O", 0.6356, 0.3437, 0.667], ["O", 0.641, 0.2827, 0.7672], ["Hf", 0.0267, 0.6938, 0.9318], ["O", 0.5085, 0.535, 0.6679], ["O", 0.1418, 0.7575, 0.7943], ["O", 0.332, 0.7172, 0.8382], ["Hf", 0.5121, 0.1585, 0.9356], ["Hf", 0.0023, 0.6508, 0.6976], ["Hf", 0.4657, 0.1525, 0.8675], ["O", 0.3584, 0.0536, 0.9048], ["La", 0.9022, 0.1071, 0.7532], ["Hf", 0.8714, 0.9138, 0.8165], ["Hf", 0.4372, 0.1865, 0.7496], ["O", 0.71, 0.8801, 0.8443], ["N", 0.2954, 0.0317, 0.7822], ["O", 0.1741, 0.6711, 0.9087], ["Hf", 0.1348, 0.1324, 0.6927], ["O", 0.0224, 0.4978, 0.7225], ["O", 0.1023, 0.2739, 0.7216], ["O", 0.539, 0.5196, 0.8507], ["N", 0.5329, 0.3462, 0.9019], ["O", 0.927, 0.0601, 0.9032], ["Hf", 0.7785, 0.6887, 0.7605], ["O", 0.1056, 0.7171, 0.8553], ["O", 0.3226, 0.2316, 0.8588], ["O", 0.658, 0.3383, 0.9588], ["O", 0.8168, 0.2343, 0.7222], ["O", 0.1452, 0.8477, 0.9592], ["O", 0.1593, 0.3501, 0.9605], ["O", 0.2167, 0.282, 0.9077], ["Hf", 0.8348, 0.8294, 0.6933], ["O", 0.9897, 0.4917, 0.6667], ["O", 0.0387, 0.5403, 0.9588], ["N", 0.8841, 0.7454, 0.8416], ["O", 0.4912, 0.0039, 0.6652], ["N", 0.0196, 0.4036, 0.8998], ["O", 0.5263, 0.5347, 0.957], ["Hf", 0.131, 0.8762, 0.7581], ["O", 0.9598, 0.3451, 0.7795], ["La", 0.3099, 0.4202, 0.7545], ["Hf", 0.841, 0.3623, 0.8743], ["Hf", 0.9587, 0.6124, 0.8199], ["N", 0.8387, 0.6673, 0.6716], ["O", 0.3502, 0.5686, 0.9003], ["O", 0.9489, 0.765, 0.7275], ["Hf", 0.0199, 0.2964, 0.8174], ["O", 0.0376, 0.8524, 0.9042], ["O", 0.9618, 0.9895, 0.9611], ["O", 0.2883, 0.1116, 0.6687], ["Hf", 0.8501, 0.4055, 0.7513], ["N", 0.8464, 0.5505, 0.7811], ["O", 0.4661, 0.3525, 0.7234], ["Hf", 0.6323, 0.4004, 0.8018], ["O", 0.3058, 0.6432, 0.6637], ["O", 0.7882, 0.4989, 0.7204], ["O", 0.3938, 0.627, 0.7791], ["Hf", 0.5217, 0.7013, 0.9296], ["O", 0.4733, 0.8985, 0.7822], ["Hf", 0.6849, 0.0186, 0.8688], ["Hf", 0.2814, 0.167, 0.8143], ["O", 0.4168, 0.3109, 0.7825], ["O", 0.8433, 0.6446, 0.9575], ["O", 0.6169, 0.5636, 0.7881], ["N", 0.763, 0.4511, 0.8423], ["O", 0.6418, 0.6391, 0.9054], ["O", 0.9695, 0.001, 0.7183], ["O", 0.0638, 0.0295, 0.8359], ["Hf", 0.8074, 0.0026, 0.9397], ["O", 0.6581, 0.1901, 0.8915], ["O", 0.8364, 0.5418, 0.9021], ["O", 0.4122, 0.6136, 0.7248], ["O", 0.5081, 0.1045, 0.7185], ["O", 0.2802, 0.9924, 0.8434], ["O", 0.6784, 0.6845, 0.7213], ["Hf", 0.6453, 0.0582, 0.6986], ["O", 0.3529, 0.6587, 0.9572], ["O", 0.1555, 0.8093, 0.6681], ["O", 0.6989, 0.9568, 0.7287], ["O", 0.4623, 0.8557, 0.7095], ["Hf", 0.6648, 0.4971, 0.9342], ["O", 0.1716, 0.2662, 0.7983], ["Hf", 0.1864, 0.588, 0.8682], ["O", 0.519, 0.0037, 0.8484], ["Hf", 0.7327, 0.5886, 0.8681], ["O", 0.0149, 0.4747, 0.8376], ["O", 0.8917, 0.0945, 0.8041], ["O", 0.9544, 0.8654, 0.7795], ["Hf", 0.3397, 0.8845, 0.8135], ["O", 0.4988, 0.2282, 0.8252], ["Hf", 0.9896, 0.338, 0.6923], ["Hf", 0.6289, 0.4751, 0.6942], ["O", 0.6303, 0.8997, 0.9077], ["O", 0.6622, 0.8253, 0.9612], ["Hf", 0.5199, 0.7977, 0.7517], ["O", 0.8232, 0.1611, 0.9599], ["O", 0.1828, 0.3928, 0.8529], ["O", 0.5145, 0.0144, 0.9592], ["O", 0.3664, 0.1711, 0.9603], ["Hf", 0.4704, 0.6905, 0.6854], ["Hf", 0.046, 0.2492, 0.8844], ["Hf", 0.3959, 0.4005, 0.8843], ["O", 0.2401, 0.0569, 0.7241], ["Hf", 0.0803, 0.8802, 0.8615], ["O", 0.7011, 0.8205, 0.7792], ["Hf", 0.3213, 0.9546, 0.6941], ["Hf", 0.1729, 0.4995, 0.9354], ["N", 0.8708, 0.2036, 0.8558], ["O", 0.1245, 0.2898, 0.6668], ["O", 0.6721, 0.8419, 0.669], ["O", 0.8201, 0.1713, 0.6687], ["O", 0.1925, 0.7975, 0.724], ["O", 0.9897, 0.9869, 0.6648]]}, "structure_after_r2scan": {"lattice_angstrom": [[9.567, 5.524, 0.0], [-9.567, 5.524, 0.0], [0.0, 0.0, 44.818]], "sites_fractional": [["Ga", 0.9964, 0.4982, 0.625], ["Ga", 0.1629, 0.8288, 0.6262], ["Ga", 0.9998, 0.9974, 0.6239], ["Ga", 0.1629, 0.328, 0.6256], ["Ga", 0.3258, 0.6617, 0.6235], ["Ga", 0.3295, 0.1591, 0.6275], ["Ga", 0.4987, 0.5005, 0.6261], ["Ga", 0.6698, 0.8341, 0.6254], ["Ga", 0.4991, 0.999, 0.6243], ["Ga", 0.6629, 0.3329, 0.6271], ["Ga", 0.834, 0.6647, 0.6291], ["Ga", 0.8314, 0.1664, 0.6264], ["N", 0.1616, 0.6642, 0.6106], ["N", 0.3301, 0.9952, 0.6116], ["N", 0.1671, 0.1642, 0.6114], ["N", 0.3299, 0.4947, 0.6115], ["N", 0.5001, 0.8306, 0.6118], ["N", 0.4935, 0.3299, 0.6128], ["N", 0.6682, 0.6664, 0.6122], ["N", 0.833, 0.0013, 0.6117], ["N", 0.6661, 0.1679, 0.6119], ["N", 0.8297, 0.4983, 0.612], ["N", 0.9982, 0.8296, 0.6116], ["N", 0.9978, 0.3315, 0.6117], ["Ga", 0.1655, 0.6667, 0.5676], ["Ga", 0.3323, 0.9995, 0.5682], ["Ga", 0.1675, 0.1667, 0.5681], ["Ga", 0.3331, 0.4986, 0.568], ["Ga", 0.5005, 0.8332, 0.568], ["Ga", 0.4988, 0.3326, 0.5689], ["Ga", 0.6677, 0.6666, 0.5686], ["Ga", 0.8331, 0.0005, 0.568], ["Ga", 0.6672, 0.1678, 0.5683], ["Ga", 0.8325, 0.5002, 0.5687], ["Ga", 0.9993, 0.8318, 0.5683], ["Ga", 0.9997, 0.3332, 0.5682], ["N", 0.0, 0.5, 0.5538], ["N", 0.1667, 0.8333, 0.5538], ["N", 0.0, 0.0, 0.5538], ["N", 0.1667, 0.3333, 0.5538], ["N", 0.3333, 0.6667, 0.5538], ["N", 0.3333, 0.1667, 0.5538], ["N", 0.5, 0.5, 0.5538], ["N", 0.6667, 0.8333, 0.5538], ["N", 0.5, 0.0, 0.5538], ["N", 0.6667, 0.3333, 0.5538], ["N", 0.8333, 0.6667, 0.5538], ["N", 0.8333, 0.1667, 0.5538], ["Ga", 0.0, 0.5, 0.5101], ["Ga", 0.1667, 0.8333, 0.5101], ["Ga", 0.0, 0.0, 0.5101], ["Ga", 0.1667, 0.3333, 0.5101], ["Ga", 0.3333, 0.6667, 0.5101], ["Ga", 0.3333, 0.1667, 0.5101], ["Ga", 0.5, 0.5, 0.5101], ["Ga", 0.6667, 0.8333, 0.5101], ["Ga", 0.5, 0.0, 0.5101], ["Ga", 0.6667, 0.3333, 0.5101], ["Ga", 0.8333, 0.6667, 0.5101], ["Ga", 0.8333, 0.1667, 0.5101], ["N", 0.1667, 0.6667, 0.4959], ["N", 0.3333, 1.0, 0.4959], ["N", 0.1667, 0.1667, 0.4959], ["N", 0.3333, 0.5, 0.4959], ["N", 0.5, 0.8333, 0.4959], ["N", 0.5, 0.3333, 0.4959], ["N", 0.6667, 0.6667, 0.4959], ["N", 0.8333, 1.0, 0.4959], ["N", 0.6667, 0.1667, 0.4959], ["N", 0.8333, 0.5, 0.4959], ["N", 0.0, 0.8333, 0.4959], ["N", 1.0, 0.3333, 0.4959], ["Ga", 0.1667, 0.6667, 0.4522], ["Ga", 0.3333, 1.0, 0.4522], ["Ga", 0.1667, 0.1667, 0.4522], ["Ga", 0.3333, 0.5, 0.4522], ["Ga", 0.5, 0.8333, 0.4522], ["Ga", 0.5, 0.3333, 0.4522], ["Ga", 0.6667, 0.6667, 0.4522], ["Ga", 0.8333, 1.0, 0.4522], ["Ga", 0.6667, 0.1667, 0.4522], ["Ga", 0.8333, 0.5, 0.4522], ["Ga", 0.0, 0.8333, 0.4522], ["Ga", 1.0, 0.3333, 0.4522], ["N", 0.0, 0.5, 0.4379], ["N", 0.1667, 0.8333, 0.4379], ["N", 0.0, 0.0, 0.4379], ["N", 0.1667, 0.3333, 0.4379], ["N", 0.3333, 0.6667, 0.4379], ["N", 0.3333, 0.1667, 0.4379], ["N", 0.5, 0.5, 0.4379], ["N", 0.6667, 0.8333, 0.4379], ["N", 0.5, 0.0, 0.4379], ["N", 0.6667, 0.3333, 0.4379], ["N", 0.8333, 0.6667, 0.4379], ["N", 0.8333, 0.1667, 0.4379], ["Ga", 0.0, 0.5, 0.3942], ["Ga", 0.1667, 0.8333, 0.3942], ["Ga", 0.0, 0.0, 0.3942], ["Ga", 0.1667, 0.3333, 0.3942], ["Ga", 0.3333, 0.6667, 0.3942], ["Ga", 0.3333, 0.1667, 0.3942], ["Ga", 0.5, 0.5, 0.3942], ["Ga", 0.6667, 0.8333, 0.3942], ["Ga", 0.5, 0.0, 0.3942], ["Ga", 0.6667, 0.3333, 0.3942], ["Ga", 0.8333, 0.6667, 0.3942], ["Ga", 0.8333, 0.1667, 0.3942], ["N", 0.1667, 0.6667, 0.38], ["N", 0.3333, 1.0, 0.38], ["N", 0.1667, 0.1667, 0.38], ["N", 0.3333, 0.5, 0.38], ["N", 0.5, 0.8333, 0.38], ["N", 0.5, 0.3333, 0.38], ["N", 0.6667, 0.6667, 0.38], ["N", 0.8333, 1.0, 0.38], ["N", 0.6667, 0.1667, 0.38], ["N", 0.8333, 0.5, 0.38], ["N", 0.0, 0.8333, 0.38], ["N", 1.0, 0.3333, 0.38], ["H", 0.3333, 1.0, 0.3572], ["H", 0.1667, 0.1667, 0.3572], ["H", 0.3333, 0.5, 0.3572], ["H", 0.5, 0.8333, 0.3572], ["H", 0.6667, 0.6667, 0.3572], ["H", 0.6667, 0.1667, 0.3572], ["H", 0.8333, 0.5, 0.3572], ["H", 0.0, 0.8333, 0.3572], ["H", 1.0, 0.3333, 0.3572], ["Ga", 0.0059, 0.5048, 0.9996], ["Ga", 0.169, 0.8383, 0.9996], ["Ga", 0.9954, 0.9988, 0.0019], ["Ga", 0.1672, 0.3352, 0.0004], ["Ga", 0.3386, 0.6694, 0.999], ["Ga", 0.3405, 0.1699, 0.0012], ["Ga", 0.5027, 0.5052, 0.9988], ["Ga", 0.6682, 0.8334, 0.0026], ["Ga", 0.5033, 0.0016, 0.9996], ["Ga", 0.6697, 0.3358, 0.0007], ["Ga", 0.8383, 0.6685, 0.999], ["Ga", 0.8339, 0.1717, 0.0004], ["N", 0.1731, 0.6722, 0.0136], ["N", 0.3361, 0.0011, 0.0146], ["N", 0.1688, 0.1669, 0.0135], ["N", 0.337, 0.5026, 0.0141], ["N", 0.5012, 0.8345, 0.0144], ["N", 0.504, 0.34, 0.0142], ["N", 0.6715, 0.6672, 0.0142], ["N", 0.832, 0.0035, 0.0156], ["N", 0.6673, 0.1698, 0.0148], ["N", 0.8379, 0.5019, 0.0139], ["N", 0.0003, 0.834, 0.0147], ["N", 0.001, 0.337, 0.0145], ["Ga", 0.168, 0.6676, 0.0574], ["Ga", 0.3336, 0.9996, 0.0578], ["Ga", 0.1672, 0.1669, 0.0576], ["Ga", 0.3343, 0.5007, 0.0576], ["Ga", 0.4994, 0.8334, 0.0579], ["Ga", 0.5008, 0.3349, 0.0578], ["Ga", 0.6675, 0.666, 0.0578], ["Ga", 0.833, 0.0008, 0.0586], ["Ga", 0.6667, 0.1669, 0.058], ["Ga", 0.8343, 0.5003, 0.0576], ["Ga", 0.9998, 0.8328, 0.0579], ["Ga", 0.9998, 0.334, 0.0578], ["N", 0.0, 0.5, 0.0722], ["N", 0.1667, 0.8333, 0.0722], ["N", 0.0, 0.0, 0.0722], ["N", 0.1667, 0.3333, 0.0722], ["N", 0.3333, 0.6667, 0.0722], ["N", 0.3333, 0.1667, 0.0722], ["N", 0.5, 0.5, 0.0722], ["N", 0.6667, 0.8333, 0.0722], ["N", 0.5, 0.0, 0.0722], ["N", 0.6667, 0.3333, 0.0722], ["N", 0.8333, 0.6667, 0.0722], ["N", 0.8333, 0.1667, 0.0722], ["Ga", 0.0, 0.5, 0.1159], ["Ga", 0.1667, 0.8333, 0.1159], ["Ga", 0.0, 0.0, 0.1159], ["Ga", 0.1667, 0.3333, 0.1159], ["Ga", 0.3333, 0.6667, 0.1159], ["Ga", 0.3333, 0.1667, 0.1159], ["Ga", 0.5, 0.5, 0.1159], ["Ga", 0.6667, 0.8333, 0.1159], ["Ga", 0.5, 0.0, 0.1159], ["Ga", 0.6667, 0.3333, 0.1159], ["Ga", 0.8333, 0.6667, 0.1159], ["Ga", 0.8333, 0.1667, 0.1159], ["N", 0.1667, 0.6667, 0.1302], ["N", 0.3333, 1.0, 0.1302], ["N", 0.1667, 0.1667, 0.1302], ["N", 0.3333, 0.5, 0.1302], ["N", 0.5, 0.8333, 0.1302], ["N", 0.5, 0.3333, 0.1302], ["N", 0.6667, 0.6667, 0.1302], ["N", 0.8333, 1.0, 0.1302], ["N", 0.6667, 0.1667, 0.1302], ["N", 0.8333, 0.5, 0.1302], ["N", 0.0, 0.8333, 0.1302], ["N", 1.0, 0.3333, 0.1302], ["Ga", 0.1667, 0.6667, 0.1738], ["Ga", 0.3333, 1.0, 0.1738], ["Ga", 0.1667, 0.1667, 0.1738], ["Ga", 0.3333, 0.5, 0.1738], ["Ga", 0.5, 0.8333, 0.1738], ["Ga", 0.5, 0.3333, 0.1738], ["Ga", 0.6667, 0.6667, 0.1738], ["Ga", 0.8333, 1.0, 0.1738], ["Ga", 0.6667, 0.1667, 0.1738], ["Ga", 0.8333, 0.5, 0.1738], ["Ga", 0.0, 0.8333, 0.1738], ["Ga", 1.0, 0.3333, 0.1738], ["N", 0.0, 0.5, 0.1881], ["N", 0.1667, 0.8333, 0.1881], ["N", 0.0, 0.0, 0.1881], ["N", 0.1667, 0.3333, 0.1881], ["N", 0.3333, 0.6667, 0.1881], ["N", 0.3333, 0.1667, 0.1881], ["N", 0.5, 0.5, 0.1881], ["N", 0.6667, 0.8333, 0.1881], ["N", 0.5, 0.0, 0.1881], ["N", 0.6667, 0.3333, 0.1881], ["N", 0.8333, 0.6667, 0.1881], ["N", 0.8333, 0.1667, 0.1881], ["Ga", 0.0, 0.5, 0.2318], ["Ga", 0.1667, 0.8333, 0.2318], ["Ga", 0.0, 0.0, 0.2318], ["Ga", 0.1667, 0.3333, 0.2318], ["Ga", 0.3333, 0.6667, 0.2318], ["Ga", 0.3333, 0.1667, 0.2318], ["Ga", 0.5, 0.5, 0.2318], ["Ga", 0.6667, 0.8333, 0.2318], ["Ga", 0.5, 0.0, 0.2318], ["Ga", 0.6667, 0.3333, 0.2318], ["Ga", 0.8333, 0.6667, 0.2318], ["Ga", 0.8333, 0.1667, 0.2318], ["N", 0.1667, 0.6667, 0.2461], ["N", 0.3333, 1.0, 0.2461], ["N", 0.1667, 0.1667, 0.2461], ["N", 0.3333, 0.5, 0.2461], ["N", 0.5, 0.8333, 0.2461], ["N", 0.5, 0.3333, 0.2461], ["N", 0.6667, 0.6667, 0.2461], ["N", 0.8333, 1.0, 0.2461], ["N", 0.6667, 0.1667, 0.2461], ["N", 0.8333, 0.5, 0.2461], ["N", 0.0, 0.8333, 0.2461], ["N", 1.0, 0.3333, 0.2461], ["H", 0.3333, 1.0, 0.2688], ["H", 0.1667, 0.1667, 0.2688], ["H", 0.3333, 0.5, 0.2688], ["H", 0.5, 0.8333, 0.2688], ["H", 0.6667, 0.6667, 0.2688], ["H", 0.6667, 0.1667, 0.2688], ["H", 0.8333, 0.5, 0.2688], ["H", 0.0, 0.8333, 0.2688], ["H", 1.0, 0.3333, 0.2688], ["La", 0.1614, 0.0679, 0.9315], ["La", 0.5221, 0.6819, 0.82], ["O", 0.6437, 0.3474, 0.6671], ["O", 0.6475, 0.2844, 0.7675], ["Hf", 0.0291, 0.6939, 0.9314], ["O", 0.5136, 0.536, 0.6676], ["O", 0.1495, 0.7588, 0.7935], ["O", 0.3399, 0.718, 0.8377], ["Hf", 0.5107, 0.1588, 0.9354], ["Hf", 0.0101, 0.653, 0.6975], ["Hf", 0.4709, 0.153, 0.867], ["O", 0.3597, 0.0556, 0.9043], ["La", 0.9111, 0.11, 0.7531], ["Hf", 0.8784, 0.9152, 0.8162], ["Hf", 0.4451, 0.1886, 0.7495], ["O", 0.7173, 0.8832, 0.844], ["N", 0.3034, 0.0328, 0.7818], ["O", 0.1763, 0.6713, 0.9085], ["Hf", 0.1433, 0.1357, 0.6929], ["O", 0.027, 0.4992, 0.7222], ["O", 0.1107, 0.277, 0.7215], ["O", 0.5482, 0.5235, 0.8502], ["N", 0.538, 0.3475, 0.9017], ["O", 0.936, 0.0641, 0.9038], ["Hf", 0.7851, 0.6883, 0.7601], ["O", 0.1161, 0.7216, 0.8544], ["O", 0.3294, 0.2345, 0.8582], ["O", 0.6569, 0.3379, 0.9588], ["O", 0.8224, 0.2356, 0.7221], ["O", 0.1457, 0.8483, 0.959], ["O", 0.1605, 0.3501, 0.9604], ["O", 0.2226, 0.2851, 0.9074], ["Hf", 0.8429, 0.8342, 0.6936], ["O", 0.9956, 0.4932, 0.6665], ["O", 0.0415, 0.5401, 0.9585], ["N", 0.8931, 0.748, 0.8409], ["O", 0.4984, 0.0061, 0.6651], ["N", 0.0273, 0.4049, 0.8991], ["O", 0.5298, 0.5359, 0.9569], ["Hf", 0.1376, 0.8772, 0.7578], ["O", 0.9665, 0.3472, 0.779], ["La", 0.3184, 0.423, 0.7545], ["Hf", 0.846, 0.3626, 0.8741], ["Hf", 0.9667, 0.6143, 0.8195], ["N", 0.844, 0.6699, 0.6716], ["O", 0.3556, 0.572, 0.8999], ["O", 0.9561, 0.7663, 0.7269], ["Hf", 0.0266, 0.2987, 0.8168], ["O", 0.0413, 0.8522, 0.9035], ["O", 0.9633, 0.9912, 0.9613], ["O", 0.2943, 0.1145, 0.6683], ["Hf", 0.8548, 0.4066, 0.7515], ["N", 0.8514, 0.5519, 0.7811], ["O", 0.4703, 0.353, 0.723], ["Hf", 0.6381, 0.4033, 0.8018], ["O", 0.3144, 0.647, 0.6638], ["O", 0.7923, 0.501, 0.7208], ["O", 0.3993, 0.6303, 0.7787], ["Hf", 0.5257, 0.703, 0.9292], ["O", 0.4831, 0.9013, 0.782], ["Hf", 0.6891, 0.0197, 0.8683], ["Hf", 0.2871, 0.1676, 0.8138], ["O", 0.4225, 0.3109, 0.7825], ["O", 0.8461, 0.6449, 0.9576], ["O", 0.6198, 0.5631, 0.7867], ["N", 0.7719, 0.4559, 0.8424], ["O", 0.646, 0.6404, 0.9055], ["O", 0.9821, 0.0034, 0.7189], ["O", 0.0704, 0.0312, 0.8358], ["Hf", 0.8103, 0.0043, 0.9393], ["O", 0.6628, 0.1898, 0.8908], ["O", 0.8413, 0.5435, 0.9024], ["O", 0.4207, 0.6164, 0.7245], ["O", 0.5153, 0.1054, 0.7185], ["O", 0.2872, 0.9953, 0.8425], ["O", 0.6849, 0.6857, 0.7207], ["Hf", 0.6533, 0.0608, 0.6986], ["O", 0.3562, 0.6593, 0.9571], ["O", 0.1619, 0.8122, 0.668], ["O", 0.7101, 0.9565, 0.7274], ["O", 0.4712, 0.8591, 0.7095], ["Hf", 0.6685, 0.4983, 0.9338], ["O", 0.176, 0.2661, 0.7973], ["Hf", 0.1937, 0.5909, 0.8677], ["O", 0.524, 0.0036, 0.8477], ["Hf", 0.7415, 0.5932, 0.8678], ["O", 0.0223, 0.4767, 0.8373], ["O", 0.8999, 0.0968, 0.8039], ["O", 0.961, 0.8658, 0.7792], ["Hf", 0.3472, 0.8866, 0.8129], ["O", 0.5063, 0.2301, 0.8251], ["Hf", 0.9955, 0.3401, 0.6924], ["Hf", 0.6348, 0.4777, 0.6943], ["O", 0.6361, 0.9015, 0.9075], ["O", 0.6654, 0.8279, 0.9611], ["Hf", 0.5285, 0.8, 0.7514], ["O", 0.824, 0.1617, 0.9596], ["O", 0.1901, 0.3946, 0.8522], ["O", 0.5141, 0.0156, 0.9592], ["O", 0.3645, 0.1701, 0.9602], ["Hf", 0.4788, 0.6934, 0.6855], ["Hf", 0.0527, 0.2503, 0.8835], ["Hf", 0.4017, 0.4023, 0.8835], ["O", 0.2487, 0.0576, 0.7239], ["Hf", 0.0887, 0.8825, 0.861], ["O", 0.7089, 0.8226, 0.7789], ["Hf", 0.3289, 0.9564, 0.6944], ["Hf", 0.176, 0.4995, 0.9348], ["N", 0.8756, 0.205, 0.8555], ["O", 0.1302, 0.2924, 0.6664], ["O", 0.6788, 0.8435, 0.6685], ["O", 0.8261, 0.174, 0.6683], ["O", 0.2001, 0.7981, 0.7238], ["O", 0.9957, 0.9905, 0.665]]}, "definitions": "The barrier for holes is the channel's valence edge less the insulator's, and that for electrons is the insulator's conduction edge less the channel's. By our own rule, the glass's valence edge passes over one filled level for every 20 anions, which in oxides usually puts it 0.2 to 0.7 eV under the highest, and with nitrogen can put it further. Its conduction edge passes over up to as many empty levels that are spread over fewer than ten atoms.", "run_times": ["r²SCAN and HSE06 on the channel's crystal (4 atoms): 11 s on 16 vCPUs (Intel Xeon).", "melt, quench and vibrations of the glass with PET-MAD, 6 runs (100 atoms): 1,601 to 2,308 s each on 4 vCPUs (AMD EPYC).", "r²SCAN relaxation of the glass in the DFT code, 6 runs (100 atoms): 247 to 992 s each on 16 vCPUs (Intel Xeon).", "levels of the glass in the DFT code, once with HSE06 and twice with dielectric-dependent PBE0, 6 runs (100 atoms): 444 to 2,434 s each on 16 vCPUs (AMD EPYC, Intel Xeon).", "melt and quench of the insulator on the channel with PET-MAD, 10 runs (282 atoms): 756 to 1,665 s each on 16 vCPUs (AMD EPYC, Intel Xeon).", "r²SCAN relaxation of the stack in the DFT code, 10 runs (372 atoms): 411 to 921 s each on 16 vCPUs (AMD EPYC, Intel Xeon)."]}